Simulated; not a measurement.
{"formula": "PtBr4", "space_group": "P2/c", "property": "relaxed structure and formation energy", "method": {"name": "r²SCAN+rVV10", "program": "dft", "known_error": "On crystals of molecules or chains in our tests, it missed measured formation enthalpies by 0.07 eV per atom and volumes by 3% on average. Its competing phases and elements may have used any of our builds. Put on one zero, their energies agreed within 0.13 meV per atom in nine of ten, but about one magnetic run in fifty ended in another state."}, "notes": ["The values with spin–orbit coupling rest on a further run, with no atom moved. All the others leave it out.", "The hull is built from a list of measured and predicted phases of these elements, in the same method. Most of those were relaxed by a learned potential and then loosely by DFT, which in a few left the potential's cell as it was.", "In our tests the cohesive energies of 22 transition metals missed by 0.4 eV per atom on average, and a compound carries its elements' errors in proportion.", "A label such as Br1 counts that element's sites, in the structure's order.", "The formation energy is relative to fcc Pt and solid Br₂."], "caution": "Some of these results are doubtful; see the notes after them.", "values": {"formation_energy_eV_per_atom": -0.31, "energy_above_hull_meV_per_atom": 7, "cohesive_energy_eV_per_atom": 2.72, "band_gap_eV": 1.01, "gap_is_direct": false, "least_direct_gap_eV": 1.15, "density_g_per_cm3": 6.22, "volume_Å3_per_atom": 27.49, "magnetic_order": "none", "formation_energy_with_spin_orbit_eV_per_atom": -0.307, "band_gap_with_spin_orbit_eV": 1.01, "least_direct_gap_with_spin_orbit_eV": 1.13, "dimensions_of_bonding": 1, "is_polar": false, "nearest_neighbours_Å": {"Pt–Br": 2.45}, "neighbours": {"Pt": "6 Br (2 at 2.45, 2 at 2.48 and 2 at 2.53 Å) [PtBr₆ octahedron, angles 87 to 93°]", "Br1": "2 Pt at 2.48 and 2.53 Å (93° apart)", "Br2": "1 Pt at 2.45 Å"}, "shortest_distances_of_other_pairs_Å": {"Pt–Pt": 3.65}, "lowest_mixture_of_other_formulas": [{"formula": "PtBr3", "space_group": "R-3", "share_of_atoms": 0.8, "formation_energy_eV_per_atom": -0.322, "structure_is_from": "the Materials Project"}, {"formula": "Br2", "share_of_atoms": 0.2}], "energy_above_that_mixture_meV_per_atom": -53}, "measured": ["Measured on PtBr4 (Pbca): cohesive energy 2.43 eV per atom (heats of formation).", "Measured on PtBr4 (Pbca): formation enthalpy -167 kJ/mol.", "Measured on PtBr4 (Pbca): formation enthalpy -156.5 kJ/mol, or -0.3244 eV/atom (298 K).", "Measured on PtBr4 (Pbca): formation enthalpy -158.9 kJ/mol, or -0.3294 eV/atom (298.15 K)."], "structure": {"cell": {"a": 6.198, "b": 7.338, "c": 6.339, "beta": 107.53}, "sites": [["Pt", "2e", 0, 0.1232, 0.25], ["Br", "4g", 0.2342, 0.123, 0.9938], ["Br", "4g", 0.2508, 0.3563, 0.4715]], "relaxed_in": "r²SCAN+rVV10", "before_relaxation": {"source": "a calculated one, made by putting other elements into a structure from the Materials Project or the Crystallography Open Database and relaxing it with the learned potential PET-OMat", "space_group": "P2/c", "cell": {"a": 7.04, "b": 8.271, "c": 6.437, "beta": 106.87}, "sites": [["Pt", "2e", 0, 0.1093, 0.25], ["Br", "4g", 0.2065, 0.1097, 0.9926], ["Br", "4g", 0.2206, 0.3194, 0.4624]]}}, "notes_on_the_results": {"notes": ["DFT reaches this structure both by itself and after a learned potential has taken the relaxation's first steps. No distortion of lower symmetry was looked for, except any that an order of spins or orbitals brings, so the crystal may be unstable against one.", "Through its 6 Br, Pt shares edges with 2 Pt.", "The strongest bonds, judged by their lengths, form chains, and the shortest contact between those is Br–Br at 3.57 Å.", "The crystal lies 7 meV per atom above another structure of this formula, one built by analogy with a form of PtI₄, in space group Pbca. That structure has a formation energy of −0.318 eV per atom and 27.6 Å³ per atom, and is listed with 40 atoms in its primitive cell. On its own mesh of k-points, that structure's gap is 1.3 eV in r²SCAN+rVV10.", "No moments survive from a start with parallel spins.", "The band gap is indirect, from the zone-boundary point k = (0, 0.5, 0) to the zone-boundary point k = (0.5, 0, 0). The least direct gap lies at the zone-boundary point k = (0, 0.5, 0). Here k is in the reciprocal axes of the conventional cell.", "In our tests on compounds of Rh, Ir, Pd, Pt or Au with oxygen or a halogen, so narrow a gap in r²SCAN+rVV10 was typically 45 to 65% narrower than HSE06's, which may itself be too wide."]}, "run_times": {"relaxation_and_ground_state": ["r²SCAN+rVV10 single point, 3 runs (10 atoms): from 11 s (24 k-points) to 22 s (36 k-points, spin-polarised) on 4 vCPUs (Intel Xeon), summing to 54 s.", "r²SCAN+rVV10 relaxation, 2 runs (10 atoms): 7 s (36 k-points, 7 steps) and 17 s (144 k-points, 2 steps) on 16 vCPUs.", "r²SCAN+rVV10 relaxation, 2 runs (10 atoms): 20 s (20 k-points, 6 steps) and 20 s (24 k-points, 5 steps) on 4 vCPUs (Intel Xeon).", "r²SCAN+rVV10 single point with band energies (10 atoms, 36 k-points, bands at 86 k-points): 11 s on 16 vCPUs (Intel Xeon).", "r²SCAN+rVV10 single point with band energies (10 atoms, 36 k-points, bands at 20 k-points): 13 s on 4 vCPUs (Intel Xeon).", "r²SCAN+rVV10+SOC single point with band energies (10 atoms, 24 k-points, bands at 14 k-points): 15 s on 16 vCPUs (Intel Xeon).", "Together these used 20 vCPU-minutes."]}}